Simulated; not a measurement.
{"reaction": "Ir(allyl)(CO)2 + H2 → IrH(CO)2 + propene", "what": "Exchange of allyl in (allyl)dicarbonyliridium with H2, in the gas", "ligands": {"allyl": "allyl", "CO": "carbonyl"}, "about": "Each species is calculated as one uncharged molecule in vacuum, in its lowest form found, whatever its form in a real solid, liquid or vapour. Molecules are chosen to fill series, and some have never been made.", "series": ["Exchange of X in Ir(CO)2X with H2, in the gas"], "method": {"program": "The DFT code, in Gaussian basis sets, with all electrons and scalar relativity (X2C).", "structures": "Shapes, conformers and spins were searched with the learned potential OrbMol-v2. The lowest few of each spin were then relaxed in PBE0-D3(BJ), which also gave the harmonic vibrations. That used x2c-TZVPPall on C and H, and the energies' basis on other atoms.", "energies": "Single points on those structures, each with a search for lower electronic states, in x2c-TZVPPall (quadruple zeta from K on) with added diffuse functions, and with no counterpoise correction. Open shells are unrestricted, and so is a singlet where that lowers it. Each species has the spin that is lowest in ωB97M-V, which is the main method. ωB97M(2) is a double hybrid. Its second-order term can fail badly for a partly filled d shell, above all in the first row.", "CCSD(T)": "On restricted Hartree–Fock orbitals, in x2c-TZVPPall, plus MP2's change on going to x2c-QZVPPall with added diffuse functions. Hf to Hg instead have cc-pwCVTZ-PP and cc-pwCVQZ-PP, with core potentials. The valence is correlated, with any shells just under it, and the rest is frozen. It isn't extrapolated to a complete basis.", "thermal_terms": "An ideal gas at 1 bar, of rigid rotors with PBE0-D3(BJ)'s unscaled harmonic vibrations. The entropy of modes under about 100 cm⁻¹ is damped by Grimme's formula. Only one conformer counts, so entropies and free energies of floppy molecules are rough. All the methods share these terms, and the spin–orbit shift.", "charges_and_bond_orders": "Intrinsic charges and spin populations come from the DFT code's own form of intrinsic atomic orbitals, and bond orders are Wiberg–Mayer indices in similar orbitals.", "spin_orbit_coupling": "Its shift is that of self-consistent two-component PBE0, in a triple-zeta basis with spin–orbit core potentials on heavy atoms. A light degenerate radical has its first-order lowering instead, and a free F, Cl or Br atom has its hydride's shift plus that lowering (an atom's from the DFT code's built-in PBE atom)."}, "check_against_measurements": "This reaction counts as unchecked, as the check had too few cases like it. On 30 measured exchange enthalpies (nearly all the mean, per ligand, of replacing all of a centre's halides, methyls or hydrides with HF or water), ωB97M-V is off by a mean of 5 kJ/mol (11%), and passes the marks that were set beforehand.", "check_of_the_search": "Of 139 random reactions that were searched again, with 2.5 times the effort and other random starts, 0 of 263 species and 2 of 32 saddles came out over 4 kJ/mol lower. The largest fall in a barrier was 41 kJ/mol (13%). The reaction enthalpies moved by a mean of 0.1 kJ/mol (0.04%). That leaves out 1 whose repeat hadn't ended.", "products_less_reactants": {"enthalpy_at_298_K_kJ_per_mol": {"ωB97M-V": 126.4, "PBE0-D3(BJ)": 125.4, "r²SCAN-D4": 127.8, "ωB97M(2)": 143.5, "CCSD(T)": 127.4}, "agreement": "The 5 values agree on its sign. They span 18 kJ/mol, or 14% of ωB97M-V's.", "its_parts_kJ_per_mol": {"ωB97M-V electronic energy": 115.2, "spin–orbit shift": -1.1, "PBE0-D3(BJ) zero-point energy": 15.6, "heating to 298 K": -3.3}, "PBE0-D3(BJ)_entropy_at_298_K_J_per_mol_K": 74, "ωB97M-V_Gibbs_energy_at_1_bar_kJ_per_mol": {"298 K": 104, "500 K": 89, "700 K": 75}, "D3(BJ)_dispersion's_part_of_PBE0's_value_kJ_per_mol": 10.5}, "barrier": {"path": "One step, in the reactant's spin, in which one molecule of the co-reactant binds to the centre, and passes a hydrogen to the leaving ligand's donor atom. No other mechanism was searched, and one may be faster. Oxidative addition followed by reductive elimination, a common path on a centre with d electrons to spare, wasn't searched.", "no_result": "In 48 tries the learned potential OrbMol-v2 found no saddle point that joins these reactants and products. That doesn't show that there is none."}, "species": [{"species": "Ir(allyl)(CO)2", "name": "(allyl)dicarbonyliridium", "formula": "C5H5IrO2", "spin": "singlet", "spins_tried": ["singlet", "triplet"], "starts_relaxed": {"by the learned potential": 30, "by DFT, until clearly higher": 4}, "in_PBE0-D3(BJ)": {"bonds_to_the_centre": [{"ligand": "allyl", "count": 1, "binds": "by 3 of its 3 possible donor atoms", "distances_Å": {"Ir–C": [2.176, 2.191, 2.191]}, "sum_of_those_bonds'_orders": 1.04, "ligand's_intrinsic_charge_e": -0.28}, {"ligand": "CO", "count": 2, "distances_Å": {"Ir–C": 1.863}, "bond_order": 1.05, "relaxed_force_constant_N_per_m": 384, "ligand's_intrinsic_charge_e": -0.07}], "angles_degrees": {"C–Ir–C": [95], "C–Ir–allyl": [132]}, "centre's_charge_e": {"intrinsic": 0.42, "Bader": 0.48}, "dipole_moment_D": 2.84, "highest_filled_level_eV": -6.72, "orbital_gap_eV": 4.78, "zero_point_energy_kJ_per_mol": 231.5, "entropy_at_298_K_J_per_mol_K": 391, "strongest_harmonic_infrared_bands_[cm⁻¹,km/mol]": [[493, 14], [526, 55], [595, 55], [2096, 1144], [2155, 780]], "atoms_Å": "Ir 0.000 0.000 0.000; C 1.249 -0.880 1.571; C 2.017 -0.712 0.401; C 1.590 -1.265 -0.822; H 1.524 -0.328 2.460; H 0.727 -1.817 1.746; H 2.774 0.066 0.384; H 1.094 -2.232 -0.835; H 2.120 -1.001 -1.727; C -1.212 0.899 1.093; O -1.943 1.449 1.777; C -0.829 0.465 -1.603; O -1.321 0.746 -2.594"}}, {"species": "H2", "name": "hydrogen", "formula": "H2", "smiles": "[H][H]", "spin": "singlet"}, {"species": "IrH(CO)2", "name": "dicarbonylhydridoiridium", "formula": "C2HIrO2", "spin": "singlet", "spins_tried": ["singlet", "triplet"], "starts_relaxed": {"by the learned potential": 22, "by DFT, until clearly higher": 12}, "in_PBE0-D3(BJ)": {"bonds_to_the_centre": [{"ligand": "H", "count": 1, "distances_Å": {"Ir–H": 1.532}, "bond_order": 0.92, "relaxed_force_constant_N_per_m": 354, "ligand's_intrinsic_charge_e": 0.03}, {"ligand": "CO", "count": 2, "distances_Å": {"Ir–C": 1.883}, "bond_order": 0.99, "relaxed_force_constant_N_per_m": 315, "ligand's_intrinsic_charge_e": -0.09}], "angles_degrees": {"C–Ir–C": [151], "C–Ir–H": [86]}, "centre's_charge_e": {"intrinsic": 0.15, "Bader": 0.32}, "dipole_moment_D": 1.38, "highest_filled_level_eV": -6.93, "orbital_gap_eV": 3.9, "zero_point_energy_kJ_per_mol": 64.1, "entropy_at_298_K_J_per_mol_K": 331, "strongest_harmonic_infrared_bands_[cm⁻¹,km/mol]": [[225, 9], [449, 90], [621, 12], [2084, 2052], [2175, 106]], "atoms_Å": "Ir 0.000 0.000 0.000; H 0.226 -1.398 -0.582; C -1.836 -0.409 -0.095; O -2.920 -0.657 -0.347; C 1.637 0.451 -0.815; O 2.534 0.694 -1.476"}}, {"species": "propene", "name": "propene", "formula": "C3H6", "smiles": "C=CC", "spin": "singlet"}], "run_times": ["search over shapes, conformers and spins, with the learned potential OrbMol-v2, 4 runs (2 to 13 atoms): 10 to 71 s each on 4 vCPUs (AMD EPYC, Intel Xeon).", "PBE0-D3(BJ) relaxations and vibrations, in the DFT code (13 atoms): 423 s on 8 vCPUs (AMD EPYC).", "single points in four functionals, with PBE0's charges and bond orders, in the DFT code (13 atoms): 111 s on 8 vCPUs (AMD EPYC).", "PBE0-D3(BJ) relaxations and vibrations, in the DFT code, 3 runs (2 to 9 atoms): 3 to 1,469 s each on 4 vCPUs (AMD EPYC).", "single points in four functionals, with PBE0's charges and bond orders, in the DFT code, 3 runs (2 to 9 atoms): 10 to 126 s each on 4 vCPUs (AMD EPYC).", "PBE0 single points without and with spin–orbit coupling, in the DFT code, 4 runs (2 to 13 atoms): 3 to 13 s each on 4 vCPUs (AMD EPYC).", "CCSD(T) in a triple-zeta basis, and MP2 in a quadruple-zeta one, in the DFT code (13 atoms): 223 s on 16 vCPUs (AMD EPYC).", "CCSD(T) in a triple-zeta basis, and MP2 in a quadruple-zeta one, in the DFT code (2 atoms): 3 s on 4 vCPUs (AMD EPYC).", "CCSD(T) in a triple-zeta basis, and MP2 in a quadruple-zeta one, in the DFT code, 2 runs (6 to 9 atoms): 7 to 34 s each on 8 vCPUs (AMD EPYC).", "search for the saddle point, with the learned potential OrbMol-v2 (15 atoms): 413 s on 4 vCPUs (AMD EPYC)."]}